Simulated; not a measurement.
{"formula": "Li4CuNBr2", "space_group": "Immm", "property": "spin–orbit splittings at the band edges", "method": {"name": "r²SCAN with spin–orbit coupling", "program": "dft", "known_error": "In our tests on 11 semiconductors with no atom heavier than tellurium, r²SCAN's split-off energies were typically 5% under the measured ones (in Carrier and Wei, arXiv:cond-mat/0403409), while its gaps are usually too narrow, and its spin splittings have had only one test against measurement (Sakano et al., arXiv:1205.3005)."}, "notes": ["The bands, and so the gap, were made self-consistent with spin–orbit coupling, with no atom moved.", "The crystal has an inversion, which with time reversal keeps every level twofold, so no band's spins are split.", "Coordinates of k are in the reciprocal axes of the conventional cell.", "The remaining notes are on the crystal's structure and ground state.", "r²SCAN puts Cu's and Ag's filled d levels too high, so such a compound's gap is typically 0.6 to 1.1 eV too narrow, and can close."], "structure": {"cell": {"a": 3.676, "b": 6.277, "c": 11.928}, "sites": [["Li", "8l", 0, 0.2855, 0.3782], ["Cu", "2a", 0, 0, 0], ["N", "2b", 0, 0.5, 0.5], ["Br", "4j", 0.5, 0, 0.3204]], "relaxed_in": "r²SCAN", "starting_structure": "a calculated one, made by putting other elements into a structure from the Materials Project or the Crystallography Open Database and relaxing it with the learned potential PET-OMat"}, "values": {"r²SCAN_gap_without_the_coupling_eV": 1.45, "r²SCAN_gap_with_the_coupling_eV": 1.42, "valence_top_at": "near k = (0.5, 0, 0)", "conduction_bottom_at": "Γ", "valence_spin_splitting_meV": 0, "valence_spin_splitting_coefficient_α_eV_Å": 0, "conduction_spin_splitting_meV": 0, "conduction_spin_splitting_coefficient_α_eV_Å": 0}, "ground_state": {"method": "r²SCAN", "program": "dft", "energy_above_hull_meV_per_atom": 20, "magnetic_order": "none"}, "notes_on_the_results": {"notes": ["Without the coupling, neither edge is a threefold level that lies clear of the other bands, so no split-off energy is given."]}, "run_times": {"this_property": ["r²SCAN+SOC single point with band energies (8 atoms, 64 k-points, with a search for the band edges over many further k-points): 7 s on 16 vCPUs (Intel Xeon)."]}}